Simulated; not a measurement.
{"reaction": "ScCl3(NCMe) → ScCl3 + MeCN", "what": "Loss of NCMe from (acetonitrile)trichloroscandium as a neutral molecule, in the gas", "ligands": {"NCMe": "acetonitrile"}, "about": "Each species is calculated as one uncharged molecule in vacuum, in its lowest form found, whatever its form in a real solid, liquid or vapour. Molecules are chosen to fill series, and some have never been made.", "series": ["Loss of NCMe from MCl3(NCMe) as a neutral molecule, in the gas", "Loss of L from ScCl3L as a neutral molecule, in the gas"], "method": {"program": "The DFT code, in Gaussian basis sets, with all electrons and scalar relativity (X2C).", "structures": "Shapes, conformers and spins were searched with the learned potential OrbMol-v2. The lowest few of each spin were then relaxed in PBE0-D3(BJ), which also gave the harmonic vibrations. That used x2c-TZVPPall on C and H, and the energies' basis on other atoms.", "energies": "Single points on those structures, each with a search for lower electronic states, in x2c-TZVPPall (quadruple zeta from K on) with added diffuse functions, and with no counterpoise correction. Open shells are unrestricted, and so is a singlet where that lowers it. Each species has the spin that is lowest in ωB97M-V, which is the main method. ωB97M(2) is a double hybrid.", "CCSD(T)": "On restricted Hartree–Fock orbitals, in x2c-TZVPPall, plus MP2's change on going to x2c-QZVPPall with added diffuse functions. Hf to Hg instead have cc-pwCVTZ-PP and cc-pwCVQZ-PP, with core potentials. The valence is correlated, with any shells just under it, and the rest is frozen. It isn't extrapolated to a complete basis.", "thermal_terms": "An ideal gas at 1 bar, of rigid rotors with PBE0-D3(BJ)'s unscaled harmonic vibrations. The entropy of modes under about 100 cm⁻¹ is damped by Grimme's formula. Only one conformer counts, so entropies and free energies of floppy molecules are rough. All the methods share these terms, and the spin–orbit shift.", "charges_and_bond_orders": "Intrinsic charges and spin populations come from the DFT code's own form of intrinsic atomic orbitals, and bond orders are Wiberg–Mayer indices in similar orbitals.", "spin_orbit_coupling": "Only degenerate radicals' first-order lowering is counted, from their PBE0 orbitals, or for a free atom from the DFT code's built-in PBE atom."}, "check_against_measurements": "This reaction counts as unchecked, as the check had too few cases like it. On 25 measured binding enthalpies of neutral ligands (mostly CO on transition metals, and amines and ethers on group 13), ωB97M-V is off by a mean of 13 kJ/mol (12%), and misses the marks that were set beforehand.", "check_of_the_search": "Of 139 random reactions that were searched again, with 2.5 times the effort and other random starts, 0 of 263 species and 2 of 32 saddles came out over 4 kJ/mol lower. The largest fall in a barrier was 41 kJ/mol (13%). The reaction enthalpies moved by a mean of 0.1 kJ/mol (0.04%). That leaves out 1 whose repeat hadn't ended.", "products_less_reactants": {"enthalpy_at_298_K_kJ_per_mol": {"ωB97M-V": 130.6, "PBE0-D3(BJ)": 130.8, "r²SCAN-D4": 132.2, "ωB97M(2)": 135.4, "CCSD(T)": 140.0}, "agreement": "The 5 values agree on its sign. They span 9 kJ/mol, or 7% of ωB97M-V's.", "its_parts_kJ_per_mol": {"ωB97M-V electronic energy": 136.4, "spin–orbit shift": 0.0, "PBE0-D3(BJ) zero-point energy": -4.2, "heating to 298 K": -1.5}, "PBE0-D3(BJ)_entropy_at_298_K_J_per_mol_K": 135, "ωB97M-V_Gibbs_energy_at_1_bar_kJ_per_mol": {"298 K": 90, "500 K": 61, "700 K": 31}, "D3(BJ)_dispersion's_part_of_PBE0's_value_kJ_per_mol": 8.4}, "the_broken_bond_in_PBE0-D3(BJ)": {"ligand": "NCMe", "distances_Å": {"Sc–N": 2.229}, "bond_order": 0.37, "relaxed_force_constant_N_per_m": 106, "ligand's_intrinsic_charge_e": 0.19, "ligand's_Bader_charge_e": 0.07, "electronic_energy_to_part_the_unrelaxed_fragments_kJ_per_mol": 144, "their_relaxation_afterwards_kJ_per_mol": {"the rest": -7, "the ligand": 0}}, "ceilings_on_the_rate": {"method": "A rough ceiling, as no path was searched: the equilibrium constant, times the rate at which the two products would rejoin if every collision of hard spheres 5 Å across did so, and at most kT/h. A barrier to rejoining, a change of spin or the need to line up makes the real rate lower, perhaps by powers of ten. It's the forward rate alone, in the high-pressure limit, so a small molecule at a reactor's pressure can be far slower, and a surface far faster. The rates aren't checked against measurements, and an error of 10 kJ/mol changes one 8-fold at 300 °C. The methods share their entropies, whose error can be tenfold too, and isn't in the spread.", "200 °C": {"log10_of_the_rate_per_s": {"ωB97M-V": 2.7, "PBE0-D3(BJ)": 2.7, "r²SCAN-D4": 2.5, "ωB97M(2)": 2.2, "CCSD(T)": 1.7}, "spread_across_methods_in_powers_of_ten": 1.0, "in_ωB97M-V": {"set_by": "the products' parting", "ΔH_kJ_per_mol": 128, "log10_of_the_prefactor_of_exp(−ΔH/RT)_per_s": 16.8}}, "300 °C": {"log10_of_the_rate_per_s": {"ωB97M-V": 5.2, "PBE0-D3(BJ)": 5.2, "r²SCAN-D4": 5.1, "ωB97M(2)": 4.8, "CCSD(T)": 4.4}, "spread_across_methods_in_powers_of_ten": 0.9, "in_ωB97M-V": {"set_by": "the products' parting", "ΔH_kJ_per_mol": 126, "log10_of_the_prefactor_of_exp(−ΔH/RT)_per_s": 16.8}}, "400 °C": {"log10_of_the_rate_per_s": {"ωB97M-V": 7.0, "PBE0-D3(BJ)": 7.0, "r²SCAN-D4": 6.9, "ωB97M(2)": 6.7, "CCSD(T)": 6.3}, "spread_across_methods_in_powers_of_ten": 0.7, "in_ωB97M-V": {"set_by": "the products' parting", "ΔH_kJ_per_mol": 125, "log10_of_the_prefactor_of_exp(−ΔH/RT)_per_s": 16.7}}}, "species": [{"species": "ScCl3(NCMe)", "name": "(acetonitrile)trichloroscandium", "formula": "C2H3Cl3NSc", "spin": "singlet", "starts_relaxed": {"by the learned potential": 40, "by DFT, until clearly higher": 1}, "in_PBE0-D3(BJ)": {"bonds_to_the_centre": [{"ligand": "Cl", "count": 3, "distances_Å": {"Sc–Cl": 2.294}, "bond_order": 0.89, "relaxed_force_constant_N_per_m": 197, "ligand's_intrinsic_charge_e": -0.47}, {"ligand": "NCMe", "count": 1, "distances_Å": {"Sc–N": 2.229}, "bond_order": 0.37, "relaxed_force_constant_N_per_m": 106, "ligand's_intrinsic_charge_e": 0.19}], "angles_degrees": {"Cl–Sc–Cl": [117], "Cl–Sc–N": [101]}, "centre's_charge_e": {"intrinsic": 1.23, "Bader": 2.02}, "dipole_moment_D": 9.95, "highest_filled_level_eV": -8.29, "orbital_gap_eV": 6.28, "zero_point_energy_kJ_per_mol": 132.8, "entropy_at_298_K_J_per_mol_K": 437, "strongest_harmonic_infrared_bands_[cm⁻¹,km/mol]": [[284, 28], [354, 42], [454, 346], [1451, 28], [2432, 163]], "atoms_Å": "Sc 0.000 0.000 0.000; Cl 0.138 -1.839 1.365; Cl -1.965 1.181 0.067; Cl 1.921 1.221 -0.285; C -0.355 -2.121 -4.305; C -0.252 -1.483 -3.018; N -0.170 -0.977 -1.996; H -1.331 -1.906 -4.741; H -0.240 -3.199 -4.187; H 0.428 -1.742 -4.962"}}, {"species": "ScCl3", "name": "scandium trichloride", "formula": "Cl3Sc", "spin": "singlet", "starts_relaxed": {"by the learned potential": 16, "by DFT, until clearly higher": 3}, "in_PBE0-D3(BJ)": {"bonds_to_the_centre": [{"ligand": "Cl", "count": 3, "distances_Å": {"Sc–Cl": 2.269}, "bond_order": 0.94, "relaxed_force_constant_N_per_m": 221, "ligand's_intrinsic_charge_e": -0.44}], "angles_degrees": {"Cl–Sc–Cl": [120]}, "centre's_charge_e": {"intrinsic": 1.32, "Bader": 2.01}, "dipole_moment_D": 0.01, "highest_filled_level_eV": -9.26, "orbital_gap_eV": 6.06, "zero_point_energy_kJ_per_mol": 9.4, "entropy_at_298_K_J_per_mol_K": 330, "strongest_harmonic_infrared_bands_[cm⁻¹,km/mol]": [[481, 384]], "atoms_Å": "Sc 0.000 0.000 0.000; Cl -1.474 -0.930 -1.454; Cl -0.661 0.530 2.105; Cl 2.135 0.407 -0.653"}}, {"species": "MeCN", "name": "acetonitrile", "formula": "C2H3N", "smiles": "CC#N", "spin": "singlet"}], "run_times": ["search over shapes, conformers and spins, with the learned potential OrbMol-v2, 3 runs (4 to 10 atoms): 12 to 46 s each on 4 vCPUs (AMD EPYC).", "PBE0-D3(BJ) relaxations and vibrations, in the DFT code, 3 runs (4 to 10 atoms): 22 to 236 s each on 4 vCPUs (AMD EPYC).", "single points in four functionals, with PBE0's charges and bond orders, in the DFT code, 3 runs (4 to 10 atoms): 14 to 144 s each on 4 vCPUs (AMD EPYC).", "CCSD(T) in a triple-zeta basis, and MP2 in a quadruple-zeta one, in the DFT code (10 atoms): 102 s on 16 vCPUs (Intel Xeon).", "CCSD(T) in a triple-zeta basis, and MP2 in a quadruple-zeta one, in the DFT code (4 atoms): 23 s on 8 vCPUs (AMD EPYC).", "CCSD(T) in a triple-zeta basis, and MP2 in a quadruple-zeta one, in the DFT code (6 atoms): 6 s on 4 vCPUs (AMD EPYC).", "PBE0-D3(BJ) single points of the two unrelaxed fragments, in the DFT code (4 atoms): 10 s on 4 vCPUs (AMD EPYC)."]}